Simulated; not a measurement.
{"formula": "BaGa4Se7", "space_group": "Pc", "property": "electric field gradients and quadrupole couplings", "method": {"name": "r²SCAN+rVV10", "program": "dft", "known_error": "In our tests on 74 crystals, 83 quadrupole couplings of various elements lay typically 10% from the measured ones, and within 25% four times in five, though small ones can be far off."}, "notes": ["The gradients are for atoms at rest. Vzz is the tensor's principal value of largest size. A coupling is the size of eQVzz/h, for the isotope's tabulated quadrupole moment Q (Stone, IAEA, INDC(NDS)-0833, 2021). A site's number counts its element's sites in the structure's order.", "The remaining notes are on the crystal's structure and ground state.", "The gap in r²SCAN+rVV10 is typically 20 to 30% too narrow, by our tests."], "caution": "Some of these results are doubtful; see the notes after them.", "structure": {"cell": {"a": 7.648, "b": 6.523, "c": 14.711, "beta": 121.09}, "sites": [["Ba", "2a", 0, 0.1457, 0], ["Ga", "2a", 0.0737, 0.3431, 0.3194], ["Ga", "2a", 0.3287, 0.1359, 0.8219], ["Ga", "2a", 0.558, 0.3351, 0.3059], ["Ga", "2a", 0.5669, 0.4896, 0.0471], ["Se", "2a", 0.2387, 0.3928, 0.5048], ["Se", "2a", 0.2366, 0.481, 0.7373], ["Se", "2a", 0.4673, 0.0097, 0.2231], ["Se", "2a", 0.5622, 0.1339, 0.0082], ["Se", "2a", 0.7492, 0.4696, 0.7429], ["Se", "2a", 0.7826, 0.3514, 0.4929], ["Se", "2a", 0.9968, 0.0041, 0.7672]], "relaxed_in": "r²SCAN+rVV10", "starting_structure": "a measured one from the Crystallography Open Database"}, "values": {"sites": {"Ba": {"Vzz_1e21_V_per_m2": -3.73, "asymmetry": 0.9, "isotope": "137Ba", "quadrupole_coupling_size_MHz": 21.3, "highest_NQR_line_MHz": 12.0}, "Ga1": {"Vzz_1e21_V_per_m2": -4.37, "asymmetry": 0.98, "isotope": "69Ga", "quadrupole_coupling_size_MHz": 18.1, "highest_NQR_line_MHz": 10.4}, "Ga2": {"Vzz_1e21_V_per_m2": 6.78, "asymmetry": 0.2, "Vzz_axis": "towards a neighbouring Se", "isotope": "69Ga", "quadrupole_coupling_size_MHz": 28.0, "highest_NQR_line_MHz": 14.1}, "Ga3": {"Vzz_1e21_V_per_m2": -4.93, "asymmetry": 0.48, "Vzz_axis": "at 27° to its shortest bond (to Se)", "isotope": "69Ga", "quadrupole_coupling_size_MHz": 20.4, "highest_NQR_line_MHz": 10.6}, "Ga4": {"Vzz_1e21_V_per_m2": 5.58, "asymmetry": 0.39, "Vzz_axis": "towards a neighbouring Se", "isotope": "69Ga", "quadrupole_coupling_size_MHz": 23.1, "highest_NQR_line_MHz": 11.8}, "Se1": {"Vzz_1e21_V_per_m2": -23.9, "asymmetry": 0.48}, "Se2": {"Vzz_1e21_V_per_m2": -13.5, "asymmetry": 0.22}, "Se3": {"Vzz_1e21_V_per_m2": -22.9, "asymmetry": 0.48}, "Se4": {"Vzz_1e21_V_per_m2": -24.6, "asymmetry": 0.51}, "Se5": {"Vzz_1e21_V_per_m2": -16.5, "asymmetry": 0.05}, "Se6": {"Vzz_1e21_V_per_m2": -25.5, "asymmetry": 0.47}, "Se7": {"Vzz_1e21_V_per_m2": -21.7, "asymmetry": 0.61}}}, "ground_state": {"method": "r²SCAN+rVV10", "program": "dft", "energy_above_hull_meV_per_atom": 2, "magnetic_order": "none"}, "notes_on_the_results": {"notes": ["By Löwdin's projections, Ga2's p orbital along the axis of Vzz holds 0.53 electrons, and the two across it 0.62 each on average; Ga3's p orbital along the axis of Vzz holds 0.62 electrons, and the two across it 0.57 each on average; Ga4's p orbital along the axis of Vzz holds 0.53 electrons, and the two across it 0.60 each on average. These counts move charge from anions to cations, so they compare only between sites with like neighbours, and to about 0.03 electron. In our tests an imbalance of under 0.2 electron followed the gradient poorly.", "Where the asymmetry is near 1, Vzz's sign and axis say little."]}, "run_times": {"this_property": ["r²SCAN+rVV10 single point with electric field gradients (24 atoms, 64 k-points): 31 s on 16 vCPUs (AMD EPYC).", "r²SCAN+rVV10 single point (24 atoms, 64 k-points): 37 s on 16 vCPUs (AMD EPYC).", "Together these used 18 vCPU-minutes."]}}